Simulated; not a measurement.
{"formula": "Ba2CeFeO6", "space_group": "Fm-3m", "property": "optical response and colour of a metal", "method": {"name": "r²SCAN+U (U = 1 eV on Ce and 2.5 eV on Fe)", "program": "dft", "known_error": "In our tests on 21 metals, its reflectance near 633 nm missed the measured one by 4 percentage points in the median, but by 19 to 28 in copper, TiN and AuAl₂, and in an earlier test by 38 in VN."}, "notes": ["The spectrum is that of independent particles, without local fields or spin–orbit coupling. The free electrons' damping isn't calculated, but taken as 0.1 eV. The transitions between bands are smeared by 0.1 eV, and their lifetimes, which would smooth peaks and dips, are left out.", "A reflectance is a flat surface's at normal incidence, and the colour is that of its mirror reflection in daylight. They and ε are means over polarisations. The film is free-standing and has that mean ε, and the sunlight is AM1.5G. The sphere is far smaller than the wavelength, and a value for a range is a mean over photon energy.", "These are the figures of the magnetic order that is given, and can change much with that order. The plasma energy and colour can be far off if the moments are false. Correlation, which makes the electrons of a narrow f band heavier, is left out, so the real plasma energies are probably lower. r²SCAN+U misplaces the f levels of Ce, so the transitions from or to them are unreliable.", "The lowest plasmon is taken as the first energy at which ε₁ rises through zero with an ε₂ under 2, or under 5 if that zero is sharp. The strongest peak of energy loss can lie far higher.", "The remaining notes are on the crystal's structure and ground state.", "r²SCAN+U can choose the wrong magnetic order, or give one to a crystal that really has none."], "caution": "The crystal's structure or ground state is in some doubt; see the notes after the results.", "structure": {"cell": {"a": 8.362}, "sites": [["Ba", "8c", 0.25, 0.25, 0.25], ["Ce", "4a", 0, 0, 0], ["Fe", "4b", 0.5, 0.5, 0.5], ["O", "24e", 0.2641, 0, 0]], "relaxed_in": "r²SCAN+U (U = 1 eV on Ce and 2.5 eV on Fe)", "starting_structure": "a calculated one from the Alexandria database"}, "values": {"unscreened_plasma_energy_of_free_electrons_eV": 2.13, "lowest_plasmon_eV": 1.03, "interband_onset_eV": null, "width_of_clear_window_above_plasmon_eV": 0.01, "reflectance_percent": {"450 nm": 22, "550 nm": 18, "633 nm": 14, "650 nm": 13}, "permittivity_at_633_nm": {"ε1": 4.8, "ε2": 0.57}, "interband_ε2": {"0.5 eV": 8.0, "0.75 eV": 1.6, "1 eV": 0.94, "1.25 eV": 1.1, "1.5 eV": 0.69, "2 eV": 0.54, "3 eV": 3.3, "5 eV": 2.1}, "colour_CIELAB": {"L*": 49, "a*": -6, "b*": -8, "C*": 10}, "sunlight_absorbed_by_an_opaque_piece_percent": 78, "daylight_through_a_10_nm_film_percent": 84, "absorption_of_a_small_sphere_in_water_um2_per_um3": {"400 to 700 nm": 5.6, "700 to 1350 nm": 6.3}, "mean_interband_ε2_from_800_to_2500_nm": 1.8}, "ground_state": {"method": "r²SCAN+U", "program": "dft", "energy_above_hull_meV_per_atom": 33, "magnetic_order": "ferromagnetic", "kind_of_order_is_decided_in_this_method": false}, "notes_on_the_results": {"notes": ["With the transitions between bands, the lowest plasmon lies at 1.03 eV, where the mean ε₁ rises through zero and ε₂, with the free electrons' part, is 1.4.", "Up to 8 eV, the mean ε₂ of the transitions between bands has a local peak of 5.1 at 3.8 eV. It is already over 1 at 0.3 eV, the lowest energy that is looked at, so no onset is given. But it falls under 1 higher up. Counting only energies below 5 eV, it stays there longest from 1.35 eV, and that stretch ends at 2.37 eV. It stays under 1 from the plasmon up to 1.04 eV, which is a clear window of 0.01 eV, less than the transitions are smeared by.", "Between 0.5 and 5 eV, a small sphere of it in water absorbs with its most prominent peak at 0.85 eV, where its cross-section for each volume is 60 μm² per μm³ and ε is −3.5 + 1.5i. The sphere's plasmon needs ε₁ near −3.5 and a small ε₂.", "The remaining notes are on the crystal's structure and ground state.", "The magnetic order is undecided, since the lowest states are too close to rank with confidence.", "The Fe ions lie on a symmetry axis and, by a rough count from the net moment, may have their d level partly filled. Uniform strains that split it led to no clearly lower state, but no run started from a Jahn–Teller distortion that alternates from ion to ion. So r²SCAN+U could have missed a gap that needs such a distortion, or an order of the orbitals or charges.", "The crystal comes out as a metal with its U, which suits insulators: a U favours moments, and an order of charges or orbitals that would open a gap can be missed."]}, "run_times": {"this_property": ["r²SCAN+U single point with independent-particle optics (10 atoms, 864 k-points, 73 empty bands, k·p interpolation between the k-points, spin-polarised): 24 min on 4 vCPUs (Intel Xeon)."]}}